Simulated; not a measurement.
{"material": "amorphous SiO₂/largely crystalline HfO₂ with an oxide layer of 75% V and 25% Be", "family": "dipole layers between amorphous silica and largely crystalline hafnia", "design": {"dopant": "Be", "codopant": "V", "share": 75}, "added_cations_1e14_per_cm2": {"Be": 1.81, "V": 5.44}, "method": "Learned potentials made this structure. NEP89 quenched the two films, and PET-MAD relaxed them, and then, with every mass set to 25 u, melted the middle of the stack at 5000 K, held it at 3200 K for 4.5 ps, cooled it to 1400 K in 9 ps and then to 100 K, and relaxed it. r²SCAN at 500 eV (PAW, Γ point, dipole correction) then relaxed it for up to 12 steps, towards 0.12 eV/Å. Atoms tagged 0 stayed where the potentials put them, and those tagged 2 moved as one body. The undoped stacks' and crystalline oxides' values were calculated beforehand in the DFT code, with the same PAW files. A threshold shift is the vacuum step of a blank, which is the same stack with a layer of HfO₂, less this stack's.", "check_against_measurements": "This method missed its check: for six elements, differences between mean shifts were 0.32 V off, where 0.25 was allowed and predicting no change gives 0.44. That supports a large change's direction, and not its size. The other quantities are unchecked. No measured shift was compared for Be. No measured shift was compared for V.", "limits": "There is no silicon channel, gate metal or fixed charge, and the layer was put at the interface by hand. The potentials have no explicit long-range electrostatics. PET-MAD's energies favour large dipoles more than r²SCAN's do, so it probably exaggerates differences between layers. The slab's free faces can set its gap. The melt's height is fixed by an assumed volume for each oxide, which the added thickness mostly repeats.", "note": "This is one small glass. Its step scatters from glass to glass by 0.6 to 1.2 V, depending on the layer, so only the mean of many is a prediction. A state's shares are as the DFT code divides it among the atoms, and another division would give other shares.", "zero_of_the_shifts": "The blank only adds HfO₂ to HfO₂, which should shift nothing, yet its vacuum step lies 0.26 ± 0.05 V from that of the stack with no layer, for an unknown cause. So the zero of these shifts is unsure by about that much, and those from the blank were mostly more negative than the measured ones.", "threshold_shift_of_all_cells_V": {"mean": 0.0, "standard_error": 0.072, "cells": 127, "mean_from_the_stack_with_no_layer": 0.265}, "r2SCAN": {"vacuum_step_hafnia_less_silica_eV": -1.315, "slab_gap_eV": 2.28, "highest_filled_state_shares": {"O": 0.95, "Si": 0.0, "Hf": 0.05, "V": 0.0, "Be": 0.0}, "lowest_empty_state_shares": {"O": 0.25, "Si": 0.01, "Hf": 0.02, "V": 0.72, "Be": 0.0}, "threshold_shift_V": -0.475, "largest_force_left_eV_per_angstrom": 0.109, "dopants": {"Be": {"effective_coordination_number": 2.92, "oxygen_bond_angstrom": 1.534, "share_of_its_oxygens_on_Si": 0.33, "share_of_its_oxygens_on_Hf": 0.33}, "V": {"effective_coordination_number": 3.8, "oxygen_bond_angstrom": 1.721, "share_of_its_oxygens_on_Si": 0.26, "share_of_its_oxygens_on_Hf": 0.61}}, "Si_O_Si_bridges": 44, "oxygens_on_one_Si": 8, "O_O_bonds": 0}, "structure_from_the_learned_potentials": {"cell_angstrom": [10.5, 10.5, 29.0], "elements": "O O Si O Si O Si O O O O Si O Si O O Si O O O O O O Si O O O O Si O O O Si Si Si O O Si O O Si O Si O O Si Si O O Si O Si Si O Si Si O O O O O O O O O O O Si O O Si Si Hf O O Hf O Hf Hf O O O O O O Hf O Hf O O O O O Hf Hf O Hf Hf O O Hf Hf O O Hf Hf Hf O O Hf O Hf O O O O O O Hf Hf O O O Hf O Hf O O O O O O O O O O O O Hf O O O Hf Hf V V O O O O Be Be O O O O O O V O O V V O O V O O O", "tags": "1110001100010010101011111100111101111010010011000101000010111001101101012222221122122222112122221221112112112121112222121212112111211111211211211111111111111111111111111", "positions_angstrom": [[7.312, 2.989, 10.33], [3.29, 5.8, 9.819], [0.523, 6.245, 10.678], [10.055, 2.446, 8.844], [4.059, 4.326, 5.894], [10.076, 6.903, 7.686], [3.285, 6.497, 11.319], [4.581, 1.078, 16.14], [9.13, 8.247, 5.808], [6.52, 6.773, 7.649], [8.006, 0.011, 5.74], [4.767, 8.904, 10.369], [5.602, 4.932, 5.828], [1.937, 6.441, 5.586], [1.053, 7.399, 9.639], [5.473, 0.71, 6.477], [7.372, 6.648, 14.042], [7.048, 4.171, 7.881], [7.35, 6.807, 12.428], [9.766, 10.467, 7.592], [8.619, 0.337, 10.063], [5.398, 7.744, 9.48], [3.978, 9.86, 9.329], [3.017, 0.638, 9.277], [4.99, 3.926, 9.46], [9.589, 6.581, 11.321], [3.003, 5.303, 5.048], [2.064, 6.485, 7.212], [7.531, 10.416, 11.237], [5.563, 3.363, 12.28], [2.205, 3.435, 9.207], [4.254, 5.74, 12.327], [3.913, 1.186, 6.321], [8.016, 6.656, 10.959], [6.609, 4.153, 9.456], [6.096, 9.692, 10.901], [1.712, 6.28, 11.777], [9.46, 9.825, 6.102], [7.198, 5.483, 10.203], [7.665, 1.368, 7.934], [1.809, 9.397, 5.844], [7.955, 7.874, 9.843], [6.841, 5.403, 6.826], [6.835, 9.361, 7.853], [8.236, 9.531, 12.472], [0.668, 3.283, 9.754], [6.793, 7.977, 8.708], [0.389, 10.054, 5.319], [3.007, 0.001, 5.611], [1.738, 1.16, 11.235], [3.948, 2.685, 5.602], [3.509, 4.424, 8.985], [1.074, 7.456, 8.047], [0.328, 6.162, 5.282], [9.141, 1.09, 8.609], [9.542, 6.713, 6.16], [0.257, 2.111, 17.607], [3.537, 4.511, 7.375], [3.295, 1.447, 10.73], [8.12, 3.289, 12.944], [0.205, 4.81, 9.966], [3.166, 1.264, 7.766], [1.465, 8.93, 7.407], [0.797, 2.483, 11.178], [3.711, 8.1, 11.317], [2.218, 7.992, 5.082], [9.353, 3.285, 15.317], [6.961, 2.746, 11.913], [8.254, 5.712, 6.046], [1.461, 0.319, 9.808], [6.946, 0.243, 6.983], [7.943, 3.594, 14.516], [9.845, 8.891, 23.514], [2.841, 2.393, 21.945], [8.09, 4.797, 23.941], [8.094, 0.983, 22.426], [9.84, 2.396, 21.942], [4.592, 0.983, 22.429], [4.263, 5.228, 18.46], [8.07, 1.482, 20.306], [2.842, 7.641, 21.929], [1.093, 10.035, 23.946], [7.495, 9.714, 15.365], [8.096, 10.04, 23.947], [9.844, 5.114, 22.126], [6.344, 8.892, 23.518], [6.342, 10.368, 22.137], [1.095, 6.229, 22.409], [3.101, 9.215, 17.539], [7.927, 6.299, 20.155], [4.59, 10.039, 23.952], [6.085, 9.083, 17.837], [9.848, 7.642, 21.926], [2.844, 3.647, 23.527], [6.343, 3.65, 23.522], [8.091, 2.354, 23.898], [2.978, 2.492, 19.821], [9.842, 3.648, 23.524], [9.845, 10.368, 22.13], [6.228, 6.178, 18.298], [2.404, 7.577, 16.39], [6.298, 2.394, 19.872], [4.594, 2.352, 23.902], [4.739, 3.726, 19.829], [6.237, 7.88, 19.701], [1.093, 0.982, 22.424], [0.822, 5.462, 18.659], [1.301, 9.191, 19.629], [1.093, 7.593, 23.885], [9.587, 8.778, 19.604], [1.094, 4.791, 23.942], [9.683, 7.335, 16.574], [1.382, 6.343, 20.373], [10.132, 7.098, 18.677], [6.343, 5.115, 22.121], [8.096, 7.599, 23.88], [6.338, 2.394, 21.942], [2.845, 5.112, 22.128], [2.77, 7.901, 19.905], [8.094, 6.232, 22.407], [8.555, 7.497, 14.783], [4.595, 4.796, 23.943], [4.526, 9.04, 19.866], [2.843, 8.89, 23.517], [0.888, 6.147, 16.584], [9.869, 2.133, 19.622], [1.089, 2.348, 23.899], [4.536, 6.469, 20.192], [10.051, 4.095, 19.308], [6.79, 2.713, 15.28], [6.345, 7.644, 21.928], [4.226, 6.235, 16.518], [7.395, 3.754, 18.836], [2.702, 6.685, 18.29], [2.919, 6.899, 14.514], [7.578, 5.151, 14.607], [4.597, 7.598, 23.88], [2.884, 1.142, 18.336], [4.6, 10.386, 18.302], [2.843, 10.366, 22.133], [8.647, 5.635, 17.251], [5.867, 7.09, 14.496], [4.594, 6.23, 22.408], [1.266, 10.456, 17.88], [9.835, 1.79, 16.133], [5.617, 2.276, 16.538], [0.924, 0.664, 15.782], [8.58, 8.651, 17.601], [4.493, 4.49, 14.442], [1.545, 0.459, 12.687], [7.343, 9.274, 16.936], [4.723, 4.405, 12.865], [9.96, 0.112, 18.864], [9.352, 0.733, 14.352], [8.54, 1.173, 16.797], [4.84, 3.636, 17.152], [6.104, 1.418, 18.07], [1.165, 1.604, 20.311], [8.694, 9.704, 14.16], [2.468, 9.349, 14.774], [0.718, 8.725, 16.809], [4.404, 6.121, 14.79], [7.752, 5.395, 18.667], [2.466, 4.14, 18.765], [4.633, 1.16, 20.222], [1.191, 10.194, 14.281], [7.026, 1.165, 12.095], [7.755, 9.017, 20.193], [10.445, 8.988, 14.218]]}, "structure_after_r2SCAN": {"cell_angstrom": [10.5, 10.5, 29.0], "elements": "O O Si O Si O Si O O O O Si O Si O O Si O O O O O O Si O O O O Si O O O Si Si Si O O Si O O Si O Si O O Si Si O O Si O Si Si O Si Si O O O O O O O O O O O Si O O Si Si Hf O O Hf O Hf Hf O O O O O O Hf O Hf O O O O O Hf Hf O Hf Hf O O Hf Hf O O Hf Hf Hf O O Hf O Hf O O O O O O Hf Hf O O O Hf O Hf O O O O O O O O O O O O Hf O O O Hf Hf V V O O O O Be Be O O O O O O V O O V V O O V O O O", "tags": "1110001100010010101011111100111101111010010011000101000010111001101101012222221122122222112122221221112112112121112222121212112111211111211211211111111111111111111111111", "positions_angstrom": [[7.233, 2.944, 10.266], [3.295, 5.858, 9.779], [0.544, 6.252, 10.669], [10.055, 2.446, 8.844], [4.059, 4.326, 5.894], [10.076, 6.903, 7.686], [3.3, 6.55, 11.277], [4.703, 1.614, 15.896], [9.13, 8.247, 5.808], [6.52, 6.773, 7.649], [8.006, 0.011, 5.74], [4.803, 8.949, 10.389], [5.602, 4.932, 5.828], [1.937, 6.441, 5.586], [1.055, 7.419, 9.64], [5.473, 0.71, 6.477], [7.409, 6.979, 13.835], [7.048, 4.171, 7.881], [7.332, 7.082, 12.23], [9.766, 10.467, 7.592], [8.64, 0.385, 10.053], [5.458, 7.752, 9.564], [4.026, 9.865, 9.305], [3.038, 0.623, 9.257], [4.978, 3.983, 9.469], [9.615, 6.576, 11.327], [3.003, 5.303, 5.048], [2.064, 6.485, 7.212], [7.555, 10.511, 11.222], [5.569, 3.391, 12.301], [2.204, 3.472, 9.194], [4.32, 5.819, 12.263], [3.913, 1.186, 6.321], [8.072, 6.689, 10.863], [6.596, 4.169, 9.441], [6.116, 9.786, 10.91], [1.744, 6.269, 11.756], [9.46, 9.825, 6.102], [7.252, 5.462, 10.201], [7.665, 1.368, 7.934], [1.809, 9.397, 5.844], [8.046, 7.86, 9.719], [6.841, 5.403, 6.826], [6.835, 9.361, 7.853], [8.378, 9.626, 12.354], [0.664, 3.313, 9.721], [6.793, 7.977, 8.708], [0.389, 10.054, 5.319], [3.007, 0.001, 5.611], [1.747, 1.199, 11.162], [3.948, 2.685, 5.602], [3.502, 4.46, 8.978], [1.074, 7.456, 8.047], [0.328, 6.162, 5.282], [9.141, 1.09, 8.609], [9.542, 6.713, 6.16], [0.443, 2.621, 17.296], [3.537, 4.511, 7.375], [3.311, 1.465, 10.685], [8.184, 3.533, 12.694], [0.206, 4.839, 9.928], [3.166, 1.264, 7.766], [1.465, 8.93, 7.407], [0.813, 2.519, 11.145], [3.705, 8.158, 11.301], [2.218, 7.992, 5.082], [9.576, 3.632, 14.948], [6.968, 2.814, 11.871], [8.254, 5.712, 6.046], [1.478, 0.323, 9.768], [6.946, 0.243, 6.983], [8.129, 3.946, 14.25], [10.07, 9.536, 23.196], [3.067, 3.039, 21.627], [8.316, 5.443, 23.623], [8.319, 1.629, 22.108], [10.065, 3.041, 21.624], [4.818, 1.629, 22.111], [4.496, 5.803, 18.224], [8.284, 2.126, 19.986], [3.067, 8.287, 21.611], [1.318, 10.681, 23.628], [7.55, 10.199, 15.111], [8.322, 10.685, 23.629], [10.069, 5.76, 21.808], [6.569, 9.538, 23.2], [6.567, 11.014, 21.819], [1.32, 6.874, 22.091], [3.332, 9.702, 17.438], [8.119, 6.938, 19.858], [4.815, 10.684, 23.634], [6.294, 9.663, 17.592], [10.074, 8.287, 21.608], [3.069, 4.292, 23.209], [6.568, 4.296, 23.204], [8.316, 2.999, 23.58], [3.202, 3.08, 19.518], [10.067, 4.293, 23.206], [10.07, 11.014, 21.812], [6.464, 6.803, 17.983], [2.62, 8.059, 16.154], [6.525, 3.027, 19.55], [4.82, 2.997, 23.584], [4.948, 4.334, 19.596], [6.488, 8.489, 19.427], [1.319, 1.628, 22.106], [1.051, 6.031, 18.387], [1.483, 9.75, 19.449], [1.318, 8.238, 23.567], [9.816, 9.296, 19.331], [1.319, 5.437, 23.624], [9.898, 7.89, 16.258], [1.583, 6.975, 20.063], [10.221, 7.561, 18.372], [6.568, 5.76, 21.803], [8.321, 8.245, 23.562], [6.564, 3.04, 21.624], [3.07, 5.757, 21.81], [3.03, 8.523, 19.578], [8.319, 6.878, 22.089], [8.504, 7.928, 14.574], [4.82, 5.441, 23.625], [4.785, 9.662, 19.665], [3.068, 9.536, 23.199], [1.099, 6.679, 16.327], [10.09, 2.705, 19.304], [1.314, 2.994, 23.581], [4.767, 7.088, 19.896], [10.254, 4.656, 18.96], [6.992, 3.104, 15.054], [6.57, 8.29, 21.61], [4.365, 6.674, 16.252], [7.596, 4.422, 18.536], [2.926, 7.224, 18.038], [2.99, 7.202, 14.272], [7.767, 5.498, 14.336], [4.822, 8.244, 23.562], [3.112, 1.702, 18.064], [4.823, 10.961, 18.081], [3.068, 11.012, 21.815], [8.798, 6.182, 16.829], [5.884, 7.352, 14.244], [4.819, 6.876, 22.089], [1.493, 10.987, 17.71], [10.066, 2.18, 15.828], [5.753, 2.805, 16.268], [1.185, 1.091, 15.576], [8.794, 9.204, 17.267], [4.526, 4.689, 14.397], [1.532, 0.474, 12.591], [7.529, 9.828, 16.69], [4.764, 4.482, 12.852], [10.16, 0.655, 18.613], [9.673, 0.899, 14.124], [8.767, 1.557, 16.476], [5.078, 4.182, 16.973], [6.331, 1.983, 17.773], [1.392, 2.181, 19.984], [8.788, 9.929, 14.021], [2.618, 9.668, 14.641], [0.979, 9.229, 16.73], [4.441, 6.374, 14.54], [8.01, 6.043, 18.322], [2.689, 4.708, 18.476], [4.875, 1.777, 19.919], [1.231, 10.421, 14.24], [7.12, 1.245, 12.15], [8.001, 9.644, 19.888], [10.512, 9.12, 14.372]]}, "run_times": ["melt and quench of 2 cells with the learned potential PET-MAD, 64 runs (169 atoms): 3,076 to 5,686 s each on 4 vCPUs (AMD EPYC, Intel Xeon).", "r²SCAN relaxation, 127 runs (169 atoms): 107 to 1,197 s each on 16 vCPUs (AMD EPYC, Intel Xeon).", "HSE06 single point, 4 runs (169 atoms): 589 to 665 s each on 16 vCPUs (AMD EPYC)."]}